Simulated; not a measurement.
{"formula": "K4InPu3O12", "space_group": "I4/mmm", "property": "refractive index and optical absorption", "method": {"name": "r²SCAN by independent particles, moved to HSE06's gap, without excitons, local fields, phonons or spin–orbit coupling", "program": "dft", "known_error": "In our test on PbTe, whose gap spin–orbit coupling nearly closes, this method falsely made it a solar cell of 28% efficiency."}, "notes": ["Spin–orbit coupling, which is left out, splits a partly filled f shell, and may change the gap and this spectrum markedly.", "The onsets share the error of HSE06's gap. We have no test on such magnets, and in our tests on four magnetic dioxides of actinides HSE06 missed the measured gap by 0.3 eV on average.", "The remaining notes are on the crystal's structure and ground state.", "A partly filled 5f shell has several states in r²SCAN, and a calculation can end in one that is up to 0.1 eV per atom above the lowest, with another gap and another ranking of the magnetic orders. An order of the 5f electrons can distort a crystal far more here than it really does: in our tests it strained a cubic one by 3.5%.", "r²SCAN puts the filled 5f levels of plutonium too high and the empty ones too low, so the real gap may be much wider than r²SCAN's, as it was by 1.5 to 2 eV in our tests of three dioxides.", "The ground state's band edges weren't searched for again with spin–orbit coupling, so its gap with that may be too wide. The ground state's two gaps alone don't show whether spin–orbit coupling has inverted the bands.", "With spin–orbit coupling a gap in r²SCAN is usually too narrow, unless the bands are inverted, so it needn't be nearer the real one than the gap without.", "r²SCAN can choose the wrong magnetic order, or give one to a crystal that really has none."], "caution": "Some of these results are doubtful; see the notes after them.", "structure": {"cell": {"a": 8.442, "c": 8.443}, "sites": [["K", "8f", 0.25, 0.25, 0.25], ["In", "2a", 0, 0, 0], ["Pu", "2b", 0, 0, 0.5], ["Pu", "4c", 0, 0.5, 0], ["O", "4d", 0, 0.5, 0.25], ["O", "4e", 0, 0, 0.258], ["O", "8i", 0.2622, 0, 0], ["O", "8j", 0.2655, 0.5, 0]], "relaxed_in": "r²SCAN", "starting_structure": "a calculated one from the Alexandria database"}, "values": {"refractive_index_at_long_wavelengths": 2.28, "electronic_permittivity": 5.18, "refractive_index_at_589_nm": 2.77, "refractive_index_at_589_nm_by_polarisation": {"across c": 2.88, "along c": 2.54}, "birefringence_at_long_wavelengths": 0.052, "birefringence_at_589_nm": 0.362, "abbe_number": null, "onset_of_direct_absorption_at_1_per_μm_eV": 2.04, "onset_above_band_gap_eV": 0.06, "onset_of_direct_absorption_at_10_per_μm_eV": 2.46, "direct_absorption_at_589_nm_per_μm": 6.3, "efficiency_of_an_ideal_solar_cell_0.5_μm_thick_by_direct_absorption_percent": 21.0}, "ground_state": {"method": "r²SCAN", "program": "dft", "energy_above_hull_meV_per_atom": 43, "magnetic_order": "antiferromagnetic", "kind_of_order_is_decided_in_this_method": false}, "notes_on_the_results": {"notes": ["Spin–orbit coupling takes much of r²SCAN's gap, so this spectrum, which lacks it, may be far from the real one.", "Every transition is moved up by 1.41 eV, which makes the least direct gap 2.04 eV, as in HSE06. The band gap in HSE06 is 1.98 eV, and without phonons nothing is absorbed between the two. The calculated cell, of 40 atoms, is nearly 8 copies of a smaller one, whose bands it folds together, so the least direct gap here may be an indirect gap of that smaller cell.", "The transition across r²SCAN's least direct gap is forbidden or nearly so: its Kane energy 2|p|²/m is under 0.01 eV. No transition at that point up to 3.0 eV higher has a mean Kane energy of 1 eV.", "The polarisations' onsets lie close together: their spread, from where one reaches 1 per μm to where all do, is 0.05 eV.", "Up to 9 eV, the mean ε₂, smoothed by 0.1 eV, has peaks of 3.7 at 2.6 eV, 3.4 at 4.1 eV and 5.1 at 6.6 eV.", "Light of 589 nm lies above the direct gap, so the index there is the real part of a complex one, which we haven't tested and which can change fast with the wavelength. The mean index rises by 0.1138 from 656 to 486 nm, for an Abbe number of 15.5, which doesn't count, since the crystal absorbs at or near those wavelengths.", "Sunlight (AM1.5G) offers 15.1 mA/cm² above the band gap of 1.98 eV, of which a film 500 nm thick on a mirror, with no reflection at its front, absorbs 13.6 by direct transitions. With only the radiative loss of a perfect absorber with that gap, a film's efficiency would be 21.0%. That is as uncertain as the absorption near the edge.", "The shift exceeds the gap that it corrects, so the strength of the absorption near the edge is uncertain. Where that absorption is strong, the index is uncertain too, even at long wavelengths. In a magnet one shift for all transitions is crude, and those within an ion's own shell, which colour many such crystals, are missing. With Pu, spin–orbit coupling could lower the edge by anything from almost nothing to about 1.2 eV, and no value from this spectrum is corrected for that. If p, d or f levels of Pu form a band edge, spin–orbit coupling mixes them, which can brighten a weak or forbidden transition, though not one that parity forbids. r²SCAN misplaces the f levels of Pu, so the transitions from or to them are unreliable.", "The order of its spins splits polarisations that the given structure makes alike, so the spread of the onsets is unsure, and the birefringence may owe something to that order.", "The remaining notes are on the crystal's structure and ground state.", "The crystal's relaxation began in space group Im-3m with 20 atoms in the primitive cell, and didn't keep that symmetry.", "The ground state's moments on plutonium are the spins alone, without the orbital moments that spin–orbit coupling brings. The real moments on plutonium, and their order, may be quite different, or they may vanish.", "The magnetic order is undecided, since the lowest states are too close to rank with confidence."]}, "run_times": {"this_property": ["HSE06 single point with band energies, 2 runs (40 atoms, 16 k-points, bands at 3 k-points, spin-polarised): 5.7 to 7.0 min each on 32 vCPUs (AMD EPYC).", "PBEsol+U single point, 2 runs (40 atoms, 4 k-points, spin-polarised): 16 to 18 s each on 4 vCPUs (AMD EPYC).", "PBEsol+U search for the lowest filling of the orbitals (40 atoms, 4 k-points, spin-polarised, light settings): 2.8 min on 4 vCPUs (AMD EPYC).", "r²SCAN single point with independent-particle optics, 2 runs (40 atoms, 96 k-points, spin-polarised): 1.7 min (1 k-point for the optics, 124 empty bands) and 81 min (198 empty bands, k·p interpolation between the k-points) on 16 vCPUs.", "Together these used 29 vCPU-hours."]}}